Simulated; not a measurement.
{"property": "binding of a point defect to a dislocation", "host": "GaAs", "host_structure": "zinc-blende", "dislocation": "Lomer edge dislocation", "burgers_vector": "1/2⟨110⟩, 4.01 Å long", "line": "⟨110⟩", "glide_plane": "{001}", "core": "As core", "form": "5/7 ring (rings as seen along the line)", "defect": "S in place of As", "series": ["Substitutes for As, and its vacancy, at the Lomer edge dislocation (As core) in GaAs, by defect", "S in place of As at the dislocations of GaAs, by dislocation"], "definition": "The defect's energy in the perfect crystal less that at its best place found at the core, each over the same cell without it, so that a positive value means attraction. The defect is defined by the atoms added and removed, and may take any shape. The main value has the Fermi level 47% of the way up each method's own gap, which is about as near to the middle as the clean cores stay neutral in HSE06, and on each side the charge that HSE06 makes stable there, among those found. The cores' own bands keep their filling.", "cell": "A periodic cell of 560 atoms, 16.0 Å long along the line, has two straight dislocations of opposite sign. Each lies 20 Å from the nearest other, and the cell was strained to cancel its mean stress, except along the line. The two cores are chemically unlike, and can carry opposite charges, which shifts each one's electrostatic potential. One dislocation takes the defect.", "method": "Plane-wave PAW DFT in our DFT code, at 0 K, with no vibrations or spin–orbit coupling. Every run has a cutoff of 330 eV (the middle of its fade, and below the program's default for many elements), with our DFT code's larger frozen core for As, and Gaussian smearing of 0.01 eV. r²SCAN relaxed the structures, at its own lattice. The values in HSE06 and a dielectric-dependent r²SCAN hybrid (8.6% exact exchange, which is 1/ε∞ in r²SCAN) are single points on those. Each supercell's energy follows our DFT code's search for lower electronic states, magnetic ones included. The reference is a perfect supercell of 576 atoms with the same length along the line. Forces are under 0.02 eV/Å, at the k-point (¼, ¼, ¼). Charged cells have Kumagai and Oba's correction, with r²SCAN's static permittivity (a mean of 13.7), and the two cells are aligned by the potential at the atoms farthest from the cores. A charge counts only where our own test finds its carriers bound to the defect, and not spread through the cell or along a core. A carrier that only a hybrid's own relaxation would trap is missed.", "search": "At the core the learned potential PET-MAD made 56 relaxations, from unlike sites and from random leaps. At each charge of the main search another learned potential relaxed 36 starts. DFT relaxed 19 structures: the lowest of those and some sites picked for their strain or bonding, and at other charges its own lowest and some with a bond opened. The perfect crystal was searched likewise, with 3 in DFT.", "known_errors": "This kind of calculation missed its small check against measurements. In Si, r²SCAN binds neutral O 44% and neutral B 90% more strongly than measured, and neutral Au 53% more weakly, though measurements average over sites. A weaker check of sites, mostly against images of nitride alloys, passed with 9 of 10: in eight cases in GaN, AlN and diamond (four from one experiment) r²SCAN puts the solute on the observed side of the core, as its size alone would, and in GaN it picks the dislocation that gathers more Al, but not the one that gathers more Mg. Binding energies in other hosts, and the charge levels, are unchecked. In 15 repeats, a cell with 1.8 times the atoms changed r²SCAN's binding by 0.025 eV (3%) on average, and by up to 0.08 eV (20%) for a charged dopant in GaAs. In 5, a longer line changed it by 0.016 eV (1%) on average. In 29 random cases, two searches from different seeds, one twice as wide and neither with exchanges of atoms, gave main values within 0.05 eV in 25. For a vacancy and an interstitial in SiC they differed by 0.6 and 0.7 eV (19 and 66%). In 6 cases the energy at some charge differed by over 0.1 eV, so the other charges and the levels are less sure. On 67 bindings in 14 semiconductors, r²SCAN in VASP differed by 0.024 eV (2%) on average, and at most by 0.18 eV (43%), for Cu in InP. That leaves out five in which VASP ended in another spin state, and those in which it gave no value. In 58 tests of r²SCAN, PBEsol and RPBE on small cells, these settings gave forces within 0.5% of those at 600 eV with the default cores.", "doubts": ["A charged defect's binding here includes the electrostatic potential of a charged line, which depends on the distance to the other core, and in a real crystal on its screening.", "Some of these results are doubtful; see the notes after them."], "charge": {"at_the_core": 1, "in_the_perfect_crystal": 1}, "binding_energy_eV": {"r²SCAN": 0.39, "HSE06": 0.39, "dielectric-dependent r²SCAN hybrid": 0.38}, "by_charge": {"+1": {"r²SCAN at the core": "4 Ga at 2.34–2.42 Å, 0.0 μB", "r²SCAN in the perfect crystal": "4 Ga at 2.49 Å, 0.0 μB", "binding_eV": {"r²SCAN": 0.39, "HSE06": 0.39}}, "0": {"r²SCAN at the core": "3 Ga at 2.34–2.37 Å, 1.0 μB, but not stable while the clean core is neutral, so the core itself may hold these carriers", "r²SCAN in the perfect crystal": "leaves electrons in a band"}, "−1": {"r²SCAN at the core": "3 Ga at 2.29–2.32 Å, 0.0 μB, but not stable while the clean core is neutral, so the core itself may hold these carriers", "r²SCAN in the perfect crystal": "leaves electrons in a band"}, "−3": {"r²SCAN at the core": "leaves electrons in a band", "r²SCAN in the perfect crystal": "not calculated"}}, "charge_levels": {"about": "Transitions between the charges that count, in eV above the perfect crystal's valence edge, so with no shallow, hydrogen-like ones. HSE06 has only the charges that r²SCAN makes stable in or near its gap, at the core or in the crystal. The core's are given only within the window in which the clean core stays neutral, as judged by the clean array's bands and by opening a bond to trap two carriers.", "r²SCAN": {"crystal's_gap": 0.96, "in_the_perfect_crystal": "none found", "window": [0.24, 0.37], "at_the_core": "none found", "binding_eV_with_the_Fermi_level_at_the_window's_ends": [0.39, 0.39]}, "HSE06": {"crystal's_gap": 1.36, "in_the_perfect_crystal": "none found", "window": [0.28, 0.69], "at_the_core": "none found", "binding_eV_with_the_Fermi_level_at_the_window's_ends": [0.39, 0.39]}}, "structures_in_r²SCAN": {"about": "Of the main states. Atoms are given in Å from the guest, with z along the line, and at the core y normal to {001}. The crystal's nearest neighbours are 2.45 Å apart. A Löwdin charge depends on its basis, and suits only a comparison of the two places.", "clean_core": {"period_ang": 4.01, "in_8.02_ang_of_line": {"rings_of_3_4_5_or_7_atoms": {"5": 4, "7": 4}, "atoms_without_their_four_usual_neighbours": {"As bonded to 1 As and 3 Ga": 4}}, "shortest_and_longest_bonds_ang": {"Ga–As": [2.36, 2.66], "As–As": [2.49, 2.49]}, "least_and_greatest_bond_angle_deg": [93, 127]}, "at_the_core": {"ang_from_the_core's_middle": 4.3, "side": "the extra half-plane's (compressed)", "clean_site's_Voronoi_volume_percent_over_the_crystal's": -10.4, "clean_site's_neighbours": {"Ga": 4}, "electron's_potential_energy_at_the_clean_site_over_the_far_atoms'_eV": 0.07, "nearest_atoms": "4 Ga at 2.34–2.42 Å", "ang_off_its_site": 0.02, "host_atoms_that_moved_over_0.3_bonds": 0, "Lowdin_charge_e": -0.05, "moment_added_to_the_cell_muB": 0.0, "charge_correction_eV": 0.06, "atoms": ["S 0.00 0.00 0.00", "Ga 1.73 -1.58 0.00", "Ga -1.73 -1.58 0.00", "Ga 0.00 1.33 -2.01", "Ga 0.00 1.33 2.02", "As 1.24 -2.89 -2.01", "As -1.24 -2.90 -2.00", "As 1.24 -2.89 2.01", "As -1.24 -2.90 2.01", "As -3.73 -0.30 0.00", "As 3.73 -0.30 0.00", "As -2.01 2.57 -1.98", "As 2.01 2.57 1.98", "As 2.01 2.57 -1.98", "As -2.01 2.57 1.98", "As 0.00 0.01 -4.00", "As 0.00 0.01 4.00"]}, "in_the_perfect_crystal": {"nearest_atoms": "4 Ga at 2.49 Å", "ang_off_its_site": 0.0, "host_atoms_that_moved_over_0.3_bonds": 0, "Lowdin_charge_e": -0.1, "moment_added_to_the_cell_muB": 0.0, "charge_correction_eV": 0.06, "atoms": ["S 0.00 0.00 0.00", "Ga 2.34 0.83 0.00", "Ga -1.17 0.83 2.03", "Ga 0.00 -2.49 0.00", "Ga -1.17 0.83 -2.03", "As -1.15 3.27 1.99", "As -1.15 3.27 -1.99", "As 2.29 3.27 0.00", "As -3.47 -0.01 1.99", "As -3.47 -0.01 -1.99", "As 3.45 -0.01 -2.01", "As 3.45 -0.01 2.01", "As 1.16 -3.25 2.01", "As 1.16 -3.25 -2.01", "As -2.32 -3.25 0.00", "As 0.01 -0.01 4.00", "As 0.01 -0.01 -4.00"]}}, "notes_on_the_results": {"doubts": ["In r²SCAN the clean cell would itself take up charge at that Fermi level, so the neutral line isn't the true reference there.", "So whatever happens over about 5 Å from a core may owe more to the cell than to a lone dislocation."]}, "run_times": ["r²SCAN relaxation of the host alone in the dipole's cell, with a search for lower electronic states, in our DFT code (560 atoms): 49 s on one H200.", "a search of a defect's sites and shapes, with the learned potential PET-MAD, 2 runs (560 to 576 atoms): 141 to 227 s each on 16 vCPUs (AMD EPYC).", "r²SCAN relaxation of the defect in the dipole's cell, with a search for lower electronic states, in our DFT code, 15 runs (560 atoms): 43 to 238 s each on one H200.", "r²SCAN relaxation of the defect in the dipole's cell, with a search for lower electronic states, in our DFT code, 4 runs (560 atoms): 47 to 121 s each on one H100.", "relaxations with a learned potential, and not DFT, 7 runs (560 to 576 atoms): 4 to 23 s each on one shared H100.", "HSE06 single point of the defect in the dipole's cell, with a search for lower electronic states, in our DFT code (560 atoms): 86 s on one H200.", "HSE06 single point of the host alone in the dipole's cell, with a search for lower electronic states, in our DFT code (560 atoms): 83 s on one H200.", "HSE06 single point of the defect in the dipole's cell, with a search for lower electronic states, in our DFT code (560 atoms): 92 s on one H100.", "r²SCAN relaxation of carriers that the clean core traps, in the dipole's cell, with a search for lower electronic states, in our DFT code (560 atoms): 52 s on one H100.", "r²SCAN relaxation of carriers that the clean core traps, in the dipole's cell, with a search for lower electronic states, in our DFT code (560 atoms): 59 s on one H200.", "dielectric-dependent r²SCAN hybrid single point of the defect in the dipole's cell, with a search for lower electronic states, in our DFT code (560 atoms): 119 s on one H100.", "dielectric-dependent r²SCAN hybrid single point of the host alone in the dipole's cell, with a search for lower electronic states, in our DFT code (560 atoms): 116 s on one H200.", "r²SCAN relaxation of the host alone in the perfect supercell, with a search for lower electronic states, in our DFT code (576 atoms): 41 s on one H100.", "r²SCAN relaxation of the defect in the perfect supercell, with a search for lower electronic states, in our DFT code, 3 runs (576 atoms): 45 to 90 s each on one H200.", "HSE06 single point of the defect in the perfect supercell, with a search for lower electronic states, in our DFT code (576 atoms): 91 s on one H200.", "HSE06 single point of the host alone in the perfect supercell, with a search for lower electronic states, in our DFT code (576 atoms): 87 s on one H200.", "dielectric-dependent r²SCAN hybrid single point of the defect in the perfect supercell, with a search for lower electronic states, in our DFT code (576 atoms): 111 s on one H200.", "dielectric-dependent r²SCAN hybrid single point of the host alone in the perfect supercell, with a search for lower electronic states, in our DFT code (576 atoms): 114 s on one H200."]}